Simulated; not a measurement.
{"formula": "GeSi2As3", "space_group": "C2/m", "property": "one free layer's structure and bands, and the energy to peel it off the crystal", "method": {"name": "r²SCAN+rVV10, with HSE06 for the gap that is marked so", "program": "dft", "known_error": "In our tests its exfoliation energies lay within the wide scatter of measurements for three crystals and 35% under the one measurement for a fourth, the gaps of 11 monolayers were on average a fifth narrower than tunnelling spectra give on a substrate (which itself narrows them), and the ionisation energies of three dichalcogenides were within 0.15 eV of the usual values on a substrate, so that with the narrow gaps their affinities came out 0.4 to 0.6 eV too large, while wide-gap BN's ionisation energy was 1.5 eV too small. Those tests were all without HSE06."}, "notes": ["Here k is in the reciprocal vectors of the layer's cell.", "The layer's values leave out spin–orbit coupling.", "The layer was relaxed with about 14 Å of vacuum between its images, keeping its symmetry, and wasn't tested for distortions or unstable vibrations. Its cell is converged to about 0.3% by its stress, with any steps made between relaxations in fixed cells.", "The space group and the ground state are the bulk crystal's, as are the sizes of the errors in the later notes, though their warnings about the method hold for the layer too."], "caution": "Some of these results are doubtful; see the notes after them.", "structure": {"free_layer": {"layer_group_in_its_standard_setting": "c2/m11", "cell": {"a": 3.689, "b": 10.908, "gamma": 99.73}, "columns": ["element", "x", "y", "height_Å"], "atoms": [["Ge", 0.0547, 0.1094, -0.309], ["Ge", 0.9453, 0.8906, 0.309], ["Si", 0.6815, 0.3631, -1.27], ["Si", 0.3207, 0.6415, -1.07], ["Si", 0.6793, 0.3585, 1.07], ["Si", 0.3185, 0.6369, 1.27], ["As", 0.2288, 0.4577, -2.381], ["As", 0.5748, 0.1495, -1.848], ["As", 0.8832, 0.7664, -1.767], ["As", 0.1168, 0.2336, 1.767], ["As", 0.4252, 0.8505, 1.848], ["As", 0.7712, 0.5423, 2.381]], "relaxed_in": "r²SCAN+rVV10"}, "bulk_crystal": {"cell": {"a": 16.132, "b": 3.707, "c": 9.63, "beta": 105.05}, "sites": [["Ge", "4i", 0.0682, 0, 0.0923], ["Si", "4i", 0.262, 0, 0.7066], ["Si", "4i", 0.3683, 0, 0.582], ["As", "4i", 0.0388, 0, 0.3325], ["As", "4i", 0.3344, 0, 0.3269], ["As", "4i", 0.3426, 0, 0.9507]], "relaxed_in": "r²SCAN+rVV10", "starting_structure": "a calculated one from the Open Quantum Materials Database"}}, "values": {"exfoliation_energy_meV_per_Å2": 17.2, "exfoliation_energy_meV_per_atom": 58, "layer_band_gap_eV": 1.78, "layer_gap_is_direct": false, "layer_least_direct_gap_eV": 1.97, "layer_valence_top_at": "k = (0, 0.5)", "layer_conduction_bottom_at": "a point near k = (0.4, −0.2)", "layer_band_gap_hse06_eV": 2.17, "layer_ionisation_energy_eV": 5.65, "layer_electron_affinity_eV": 3.87, "layer_magnetic_order": "none", "layer_thickness_between_outermost_nuclei_Å": 4.76, "layer_strain_when_freed_percent": {"least": -0.8, "greatest": -0.5}, "layer_spacing_in_the_crystal_Å": 6.92, "shortest_contact_between_layers_Å": 3.66}, "ground_state": {"method": "r²SCAN+rVV10", "program": "dft", "energy_above_hull_meV_per_atom": 0, "magnetic_order": "none"}, "notes_on_the_results": {"notes": ["Where the edges lie is less sure than the gap, since other valleys may come close.", "In HSE06, by the DFT code, at the same positions and without spin–orbit coupling, the layer's gap is 2.17 eV, indirect by 0.19 eV. The crystal's gap in HSE06 is 1.25 eV.", "The shortest contact between the crystal's layers is As–As, which may be partly a chemical bond, unlike those in the van der Waals crystals of our tests.", "The remaining notes are on the crystal's structure and ground state.", "At its size, the gap in r²SCAN+rVV10 is typically 20 to 40% too narrow, by our tests, and can be under half the real one."]}, "run_times": {"this_property": ["r²SCAN+rVV10 single point, 10 runs (12 atoms, 162 k-points): 9 to 20 s each on 16 vCPUs (AMD EPYC), summing to 2.0 min.", "r²SCAN+rVV10 single point, 2 runs (12 atoms, cell with vacuum): 16 s (18 k-points) and 22 s (27 k-points) on 4 vCPUs (AMD EPYC).", "r²SCAN+rVV10 relaxation in a fixed cell, 4 runs (12 atoms, 27 k-points, cell with vacuum): from 8 s (5 steps) to 12 s (6 steps) on 16 vCPUs (AMD EPYC), summing to 42 s.", "r²SCAN+rVV10 single point with band energies, 2 runs (12 atoms, 18 k-points, cell with vacuum): 14 s (bands at 29 k-points) and 15 s (bands at 47 k-points) on 16 vCPUs (AMD EPYC).", "HSE06 single point with band energies (12 atoms, 20 k-points, bands at 1 k-point): 30 s on 32 vCPUs (AMD EPYC).", "HSE06 single point with band energies (12 atoms, 60 k-points, bands at 4 k-points): 36 s on 16 vCPUs (AMD EPYC).", "Together these used 80 vCPU-minutes."]}}